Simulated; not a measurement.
{"formula": "CdGaAsS", "space_group": "R3m", "property": "point defect", "of": {"defect": "Si on Ga's site"}, "method": {"name": "HSE06 supercell at one k-point, with the atoms held where r²SCAN left them after a search in PBEsol, and corrected for its size", "program": "VASP 6.6.1, with our DFT code for the band gap and the permittivities, and pydefect 0.10.1 for the correction"}, "notes": ["Charges from +1 to −1 were calculated, in a supercell of 48 atoms whose images lie 10.8 Å apart. There, at one mean-value k-point, away from Γ, VASP relaxed twelve defect structures with PBEsol, and then, with r²SCAN, the best at each charge that the defect held. A relaxation stops, often at its first step in the second functional, once it is predicted to gain under 4 meV more in the first or 8 meV in the second, and that gain is counted. One that runs out of steps may have up to 50 meV left. The size correction (after Kumagai and Oba) uses a static permittivity of 11.3 to 11.7 by axis.", "Only the nearest neighbours are listed, so longer bonds may be left out.", "A shallow level's depth isn't the hybrid's own, since the model takes its mass and permittivity from the study in r²SCAN."], "caution": "Some of these results are doubtful; see the notes after them.", "values": {"host_band_gap_eV": 1.39, "stable_charges": [1, 0], "transition_levels": [{"charges": "+1/0", "above_valence_band_eV": 1.39, "below_conduction_band_eV": 0.0, "kind": "shallow donor"}]}, "structure": {"cell": {"a": 4.05, "c": 20.212}, "sites": [["Cd", "3a", 0, 0, 0], ["Ga", "3a", 0, 0, 0.4996], ["As", "3a", 0, 0, 0.8709], ["S", "3a", 0, 0, 0.3844]], "relaxed_in": "r²SCAN", "starting_structure": "a calculated one, made by putting other elements into a structure from the Materials Project or the Crystallography Open Database and relaxing it with the learned potential PET-OMat"}, "ground_state": {"method": "r²SCAN", "program": "our DFT code", "energy_above_hull_meV_per_atom": 12, "magnetic_order": "none"}, "notes_on_the_results": {"notes": ["VASP then ran HSE06 on two of the defect's structures and on the perfect cell, with the atoms held. Those are the states that were stable in r²SCAN or might become so, and the hybrid hasn't tested any other charge. The valence-band top is the perfect cell's highest level, moved by r²SCAN's step from its k-point to the true top, and the gap of 1.4 eV is HSE06's by our DFT code.", "As the Fermi level rises through the gap, the defect's charge goes from +1 to 0. (+1/0) is shallow: no deeper state of its electron was found, and a hydrogen-like model with a calculated band mass of 0.094 free-electron masses binds it by under 0.01 eV. No negative state was found to be stable in the gap.", "Counting from the valence-band top, the study from r²SCAN's energies, in the same gap, has (+1/0) shallow, under 0.01 eV from the conduction-band bottom by a hydrogen-like model.", "At a charge of +1, it has 1 S at 2.17 Å and 3 As at 2.40 Å, where Ga had 1 S at 2.33 Å and 3 As at 2.46 Å.", "In HSE06 some of the charge is in a band at a charge of 0, so that state is left out.", "These further numbers aren't settled. A state at a charge of 0 isn't counted, since some of the charge is in a band. If it is counted, then by HSE06's own states, at +1 and 0, (+1/0) lies 0.83 eV inside the conduction band. The energy of so spread an electron depends on the cell. At its one k-point, the perfect crystal's lowest empty level lies 1.18 eV above the conduction-band bottom, and the electron gains up to 0.11 eV by exchange with itself.", "The remaining notes are on the crystal's structure and ground state.", "At its size, the gap in r²SCAN is typically 20 to 40% too narrow, by our tests, and can be under half the real one."], "on_the_method": {"known_error": "Twenty donors' levels were 0.13 eV from measured ones on average, but the eight deeper than 0.1 eV were 0.3 off and the worst 1.2."}}, "run_times": {"this_property": ["Our DFT code, r²SCAN single point (4 atoms, 108 k-points): 4 s on 4 vCPUs (AMD EPYC 9R45).", "Our DFT code, HSE06 single point with band energies (4 atoms, 196 k-points, bands at 2 k-points): 58 s on 16 vCPUs (Intel Xeon).", "Our DFT code, r²SCAN single point with band energies (4 atoms, 196 k-points, bands at 4 k-points): 4 s on 4 vCPUs (AMD EPYC).", "Our DFT code, r²SCAN DFPT Γ-point phonons, permittivity and Born charges with their ground state (4 atoms, 256 k-points, further k-points of its own for the field's response): 25 s on 16 vCPUs (AMD EPYC).", "pydefect, finite-size charge corrections, 12 runs: 1 to 3 s each on 4 vCPUs (AMD EPYC), summing to 21 s.", "Its runs, timed or not, include those on the perfect crystal, and the semilocal search for the defect's structures."]}}